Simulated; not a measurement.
{"formula": "Sr2NiRuO6", "space_group": "P4/mnc", "property": "magnetic ground state among collinear orders", "method": {"name": "r²SCAN+U (U = 2.4 eV on Ni)", "program": "dft", "known_error": "On oxides and halides with a U in our tests, it told rightly whether a magnet has a net moment or is an antiferromagnet in 158 of 184, missed measured ordered moments by 0.3 μB on average, and gave an order to 10 of 11 that really have none. Its competing phases and elements may have used any of our builds. Put on one zero, their energies agreed within 0.13 meV per atom in nine of ten, but about one magnetic run in fifty ended in another state."}, "notes": ["The moments are spins alone, and a site's is that within a sphere whose radius is about 0.4 of its atom's shortest bond. That holds only a third to three quarters of a 4d or 5d ion's spin.", "A label such as O1 counts that element's sites, in the structure's order.", "The polarisation is averaged over about 0.1 eV."], "caution": "Some of these results are doubtful; see the notes after them.", "values": {"magnetic_order": "ferromagnetic", "kind_of_order_is_decided_in_this_method": true, "net_moment_μB_per_formula_unit": 4.0, "magnetisation_T": 0.39, "site_moments_μB": {"Ni": 1.72, "Ru": 1.11, "O1": 0.11, "O2": 0.1}, "spin_polarisation_at_fermi_level_percent": 100, "whole_band_gap_of_the_insulating_spin_eV": 1.27, "list_of_orders": [{"order": "parallel spins", "energy_meV_per_magnetic_atom": 0}, {"order": "spins opposed in 1/4 of the Ni–Ru pairs at 3.90 Å, none at 3.96 Å and half of the Ni–Ni pairs at 5.51 Å", "energy_meV_per_magnetic_atom": 14.5}, {"order": "spins opposed in none of the Ni–Ru pairs at 3.90 Å, half at 3.96 Å and none of the Ni–Ni pairs at 5.51 Å", "energy_meV_per_magnetic_atom": 17.9}, {"order": "Ni opposed to Ru (spins opposed in all of the Ni–Ru pairs at 3.90 Å, all at 3.96 Å and none of the Ni–Ni pairs at 5.51 Å)", "energy_meV_per_magnetic_atom": 57}]}, "structure": {"cell": {"a": 5.512, "c": 7.915}, "sites": [["Sr", "4d", 0, 0.5, 0.25], ["Ni", "2a", 0, 0, 0], ["Ru", "2b", 0, 0, 0.5], ["O", "4e", 0, 0, 0.2573], ["O", "8h", 0.2284, 0.286, 0]], "relaxed_in": "r²SCAN+U (U = 2.4 eV on Ni)", "starting_structure": "a calculated one from the Alexandria database"}, "ground_state": {"method": "r²SCAN+U", "program": "dft", "energy_above_hull_meV_per_atom": 10}, "notes_on_the_results": {"notes": ["By their coarse meshes of k-points, the list's energies can be several meV off.", "The pairs that O bridges at over 140° are Ni–O–Ru at 3.90 Å (167°) and 3.96 Å (180°).", "This is the lowest state found from 19 collinear starts. The list's distances and energies, per Ni or Ru atom, are from rougher runs with fewer k-points, on the structure relaxed from parallel spins. With the two compared states relaxed and with the full k-points, the best other state of short period (spins opposed in half of the Ni–Ru pairs at 3.90 Å, none at 3.96 Å and all of Ni–Ni at 5.51 Å) lies 31 meV per Ni or Ru atom higher. An order that turns over less often, as with two layers up and two down, or unevenly, as with one spin in four, lies closer to parallel spins, at +12.9 meV per Ni or Ru atom with the full k-points, but isn't counted as the best other state. At least one more order whose period is longer than the shortest in its direction lies closer too, and isn't counted either. The list leaves out further states, from +23 up.", "The Ru ions lie on a symmetry axis and, by a rough count from the net moment, may have their d level partly filled. Uniform strains that split it led to no clearly lower state, but no run started from a Jahn–Teller distortion that alternates from ion to ion. So r²SCAN+U could have missed a gap that needs such a distortion, or an order of the orbitals or charges.", "The electrons with a U may settle in several states, and this is the lowest that a search found in this cell.", "It is a half-metal, with its gap in the minority spin.", "The crystal comes out as a metal with its U, which suits insulators: a U favours moments, and an order of charges or orbitals that would open a gap can be missed.", "The ground state leaves out spin–orbit coupling, which is strong on Ru, and can change or remove the moments, and with them the order and any gap."]}}